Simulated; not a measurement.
{"formula": "AgMoBrCl6", "space_group": "P1", "property": "band gap", "method": {"name": "HSE06, without phonons or spin–orbit coupling, but for the values that name the coupling", "program": "dft", "known_error": "In our tests on nine compounds of Cu with an early transition metal, HSE06 was usually too wide, by 0.3 eV on average, and in two such oxides of Ag it was within 0.25."}, "notes": ["Coordinates of k are in the reciprocal axes of the conventional cell."], "caution": "The crystal's structure or ground state is in some doubt; see the notes after the results.", "values": {"band_gap_eV": 0.79, "gap_type": "indirect", "valence_top_at": "zone-boundary point k = (0.5, 0, 0)", "conduction_bottom_at": "zone-boundary point k = (0.5, 0, 0.5)", "least_direct_gap_eV": 0.88, "least_direct_gap_at": "zone-boundary point k = (0, 0.5, 0.5)", "band_gap_with_spin_orbit_eV": 0.75}, "structure": {"cell": {"a": 6.232, "b": 6.383, "c": 8.05, "alpha": 62.76, "beta": 64.01, "gamma": 67}, "sites": [["Ag", "1a", 0, 0, 0], ["Mo", "1a", 0.6774, 0.1142, 0.5756], ["Br", "1a", 0.2786, 0.6845, 0.1881], ["Cl", "1a", 0.0854, 0.9591, 0.5014], ["Cl", "1a", 0.2415, 0.2818, 0.6769], ["Cl", "1a", 0.645, 0.1217, 0.2978], ["Cl", "1a", 0.6039, 0.7373, 0.7382], ["Cl", "1a", 0.6456, 0.1287, 0.8754], ["Cl", "1a", 0.7257, 0.5016, 0.4067]], "relaxed_in": "r²SCAN+rVV10", "starting_structure": "a calculated one from the Alexandria database"}, "ground_state": {"method": "r²SCAN+rVV10", "program": "dft", "energy_above_hull_meV_per_atom": 84, "band_gap_eV": 0.44, "magnetic_order": "none"}, "notes_on_the_results": {"notes": ["The gap with spin–orbit coupling is HSE06's, less the 0.04 eV that the coupling takes from the gap in r²SCAN on this structure.", "The remaining notes are on the crystal's structure and ground state.", "The crystal's relaxation moved far from the starting structure."]}, "run_times": {"this_property": ["HSE06 single point with band energies (9 atoms, 72 k-points, bands at 6 k-points): 18 s on 16 vCPUs (AMD EPYC).", "HSE06 single point (9 atoms, 72 k-points): 13 s on 16 vCPUs (AMD EPYC).", "r²SCAN single point (9 atoms, 48 k-points): 16 s on 4 vCPUs (Intel Xeon).", "r²SCAN single point (9 atoms, 180 k-points): 6 s on 16 vCPUs (AMD EPYC).", "r²SCAN single point with band energies, 2 runs (9 atoms, 100 k-points): 14 s (bands at 51 k-points) and 25 s (bands at 275 k-points) on 16 vCPUs (Intel Xeon).", "r²SCAN single point with band energies (9 atoms, 100 k-points, bands at 15 k-points): 32 s on 4 vCPUs (Intel Xeon).", "r²SCAN+SOC single point with band energies (9 atoms, 72 k-points, with a search for the band edges over many further k-points): 71 s on 16 vCPUs (Intel Xeon).", "Together these used 42 vCPU-minutes.", "Of these, the runs added for a study of the band edges with spin–orbit coupling (methods run: r²SCAN, r²SCAN+SOC) used 34 vCPU-minutes.", "A calculation may also rest on runs that weren't added for it."]}}